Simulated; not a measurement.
{"title": "Co-reactant's ligand exchange, on α-cristobalite SiO₂(101) with 4.9 single silanols per nm²: first SiH₂(NEt₂)₂ binds at O–H and loses NEt₂ as HNEt₂; and in this step H₂ replaces the grafted group's NEt₂ with H, releasing HNEt₂", "sort": "co-reactant's ligand exchange", "process": "Steps of this sort occur in a co-reactant's half-cycle of atomic layer deposition. These molecules and this surface are one of many combinations that were calculated for comparison, and need not be a working process.", "equation": "O–SiH₂(NEt₂)* + H₂ → O–SiH₃* + HNEt₂", "notation": "A star marks what is bound to the surface. The atoms before a grafted atom count the surface's hydrogens that its ligands have taken, and it may be bonded to more. NEt₂ is diethylamido.", "surface": "α-cristobalite SiO₂(101) with 4.9 single silanols per nm², carrying the product of O–H* + SiH₂(NEt₂)₂ → O–SiH₂(NEt₂)* + HNEt₂. Its Si atom is bonded to one O of the face's own", "molecules": ["SiH₂(NEt₂)₂, bis(diethylamino)silane (BDEAS)", "H₂, hydrogen", "HNEt₂, diethylamine"], "series": [{"series": "on α-cristobalite SiO₂(101) with 4.9 single silanols per nm²: first SiH₂L₂ binds at O–H and loses L as HL; and in this step H₂ replaces the grafted group's L with H, releasing HL", "what_changes": "the ligand L", "here": "NEt₂"}, {"series": "on α-cristobalite SiO₂(101) with 4.9 single silanols per nm²: first SiH₂(NEt₂)₂ binds at O–H and loses NEt₂ as HNEt₂; and in this step HY replaces the grafted group's NEt₂ with Y, releasing HNEt₂", "what_changes": "the molecule HY", "here": "H₂"}], "method": {"slab": "The slab was cut from the bulk crystal, with two sheets of tetrahedra. Its lowest layers are held at the bulk's places, and their cut bonds are capped with H. Its top was annealed with the learned potential PET-MAD-S 1.6, and r²SCAN+rVV10 then chose among several forms. The cell has r²SCAN+rVV10's own lattice constants. For this record DFT relaxed all but the 40 held atoms of the slab's 129 (Si₃₃C₄H₂₇NO₆₄), in a periodic cell of 12.86 by 12.86 Å at 99° (1.63 nm²) that is 27.5 Å high. Any DFT that went into making the slab beforehand, as for its lattice constants, was done in our DFT code, another plane-wave PAW code.", "dft": "Plane-wave PAW DFT in VASP 6.6.1, with a cutoff of 500 eV, the Γ point alone, Gaussian smearing of 0.01 eV and a dipole correction. Each gas is one molecule in a box, at the same cutoff. The PAW datasets are VASP's C_GW_new, H_GW, N_GW_new, O_GW_new and Si, whose projectors are applied in real space on slabs. Structures were converged on r²SCAN+rVV10's own forces, to 0.03 eV/Å unless a doubt says otherwise, by our optimiser, in which a learned potential only chooses the next point. Each energy is then a single point from a fresh start, with its total moment held at a whole number. Where a closed shell on a slab had orbitals that polarise easily, or a narrow gap, a start with opposed moments was tried too, and a triplet if that won, if the gap was narrow or, in r²SCAN+rVV10, if one atom had filled and empty levels close together. A molecule with a small gap was tried at other total moments. Other methods began from r²SCAN+rVV10's moments, and on a slab kept an open shell's total. The lowest state is given, and that search can miss a lower one. The values in HSE06-D3(BJ), rev-vdW-DF2 and RPBE are such single points on r²SCAN+rVV10's structures, and not those methods' own minima or saddles. RPBE has no dispersion term, so can put a state that dispersion binds, as it does a large adsorbed molecule, far too high. Short launches in RPBE start each run, seed its spins, and print the charges of r²SCAN+rVV10's orbitals, which they then hold still. Their energies and forces, of which VASP can warn, aren't used.", "search": "Paths were searched with the potential PET-MAD (PET-MAD-S 1.6, learned from r²SCAN without spin), with D3(BJ) added. From 1 choice of reacting atoms it relaxed 213 poses with the bonds half made, tried to climb from 25 of them to saddles, and drove the bonds from 20 other starts, and found 43 paths, repeats included. A second learned potential made 133 further searches for saddles and relaxed 200 poses of the adsorbed gas. The path that is given began as the second potential's proposal. 5 of the lowest paths were then tried in DFT. The record gives one that runs downhill from the gas if there is one, and otherwise the lowest, preferring those without side reactions. Each saddle has a negative curvature in DFT, and was followed down on both sides. A lower path, or another reaction altogether, may exist. Any barrier between the gas and the path's start wasn't searched for in DFT.", "clusters": "A value “on a cluster” is the slab's in HSE06-D3(BJ), plus the named method's less HSE06-D3(BJ)'s on C4H15NOSi, which is cut from each structure around the reacting atoms, with H on its 1 cut bonds. A gas is its own cluster. Those runs are PySCF's, all-electron and scalar-relativistic (X2C), with density fitting and no counterpoise correction. The functionals are in x2c-TZVPPall with added diffuse functions, and the VV10 and rVV10 terms are evaluated on densities that were converged without them. CCSD(T) is on restricted Hartree–Fock orbitals in x2c-TZVPPall, with a frozen core, and without the empty natural orbitals that MP2 and HSE06 hardly fill. MP2 adds those orbitals and the step to x2c-QZVPPall with diffuse functions, without extrapolating. Whatever the cluster leaves out, such as most of a molecule's binding by dispersion, stays the hybrid's. As a test of the cut, the change from r²SCAN+rVV10 to HSE06-D3(BJ) in the barrier differs by 0.03 eV between cluster and slab, or 2% of that value. In six other cases, ωB97M-V's values on a cluster lay a mean 0.07 eV (6%) from its values on the whole slab in our DFT code, mostly binding more, and 0.19 eV (25%) for one adsorption.", "zero_point_terms": "They are harmonic, from the vibrations of 13 atoms at and around the reacting bonds, with all the others held. Each is for r²SCAN+rVV10's own states, and needn't suit a method whose value is between others. None is given for a value whose free molecule isn't wholly among those atoms. DFT's are from central differences of 0.03 Å, which soften the turning of an X–H, so that a free H₂'s or HF's reads up to about 200i cm⁻¹. "}, "known_errors": ["This sort of step missed our check against measurements. Against 4 measured apparent activation energies, of silanes with silica's OH and of water with Al–CH₃, with zero-point terms added, r²SCAN+rVV10 was off by 0.27 eV on average (31% of their mean size), and too low in 2. On the same structures the error was 0.26 eV (30%) in HSE06-D3(BJ), 0.28 eV (33%) in rev-vdW-DF2, 0.48 eV (56%) in RPBE. Of 5 differences over 0.3 eV between those cases, r²SCAN+rVV10 had the right sign in 3, and was off by 0.45 eV (55%) on average. One reference was measured in supercritical CO₂, and one is our slope through two measured rates. No barrier of a metal precursor, or on a nitride, was checked. As a rough test of energies, one molecule's ligand exchanges in r²SCAN+rVV10 released this share of a whole cycle's measured heat, which includes the film's condensation: 72% for Al₂O₃. These checks, and any counts of repeated searches, are from calculations in our DFT code, another code. On our DFT code's structures for 81 cases, VASP's barriers and energies differed from that code's by a mean 0.016 eV in r²SCAN+rVV10 (1.4% of their mean size), by 0.009 eV or less in HSE06-D3(BJ) and RPBE (under 1%), and by 0.031 eV in rev-vdW-DF2 (3%). In the 38 quickest of 64 cases that were repeated whole, r²SCAN+rVV10's values differed by a median 0.013 eV (1%). But three of those searches ended with another path or site, and had values up to fourfold, or 1.5 eV, apart.", "In 97 random steps of this kind, searched with one potential, a second search with twice the tries found a path more than 0.1 eV lower, or one with no barrier, in 16, where barriers averaged 0.9 eV. Three slower ones hadn't ended, and neither search can find a mechanism that wasn't among its routes.", "In our DFT code, a finer k-mesh moved barriers and reaction energies by under 0.01 eV on average (under 1%), and by 0.17 eV at most.", "Energies are electronic ones, extrapolated to no smearing, with no zero-point, thermal or entropy terms and no spin–orbit coupling. They hold for this slab and coverage, and the slab's size wasn't varied for this case."], "doubts": ["Some of these results are doubtful; see the notes after them."], "reacting_bonds": {"site_and_mechanism": "at the grafted Si, with the molecule's hydrogen going straight to the NEt₂", "bonds_to_form": ["H131–N117", "Si112–H130"], "bonds_to_break": ["H130–H131"], "bonds_free_to_break_or_stay": ["Si112–N117"]}, "outcome": "One saddle was found on the path.", "values": [{"quantity": "barrier", "definition": "The energy of the saddle less that of the adsorbed complex. The path itself starts 0.13 eV above the latter, and no barrier between those two was calculated.", "eV": {"r²SCAN+rVV10": 1.86, "CCSD(T) on a cluster": 2.07, "HSE06-D3(BJ)": 1.8, "rev-vdW-DF2": 1.86, "RPBE": 1.86, "ωB97M-V on a cluster": 1.99}, "agreement": "The slab's 3 methods with dispersion span 0.06 eV, or 3% of r²SCAN+rVV10's value.", "zero_point_term_to_add_eV": {"r²SCAN+rVV10": 0.07}}, {"quantity": "saddle's energy from the gas", "definition": "The energy of the saddle less that of the reactants apart. It's negative where the saddle lies below the gas's level.", "eV": {"r²SCAN+rVV10": 1.81, "CCSD(T) on a cluster": 2.02, "HSE06-D3(BJ)": 1.73, "rev-vdW-DF2": 1.81, "RPBE": 1.96, "ωB97M-V on a cluster": 1.92}, "agreement": "The slab's 3 methods with dispersion agree on the sign, and span 0.08 eV, or 4% of r²SCAN+rVV10's value. RPBE, without dispersion, has the same sign as r²SCAN+rVV10.", "zero_point_term_to_add_eV": {"r²SCAN+rVV10": 0.1}}, {"quantity": "reverse barrier", "definition": "The energy of the saddle less that of the path's end.", "eV": {"r²SCAN+rVV10": 1.43, "CCSD(T) on a cluster": 1.63, "HSE06-D3(BJ)": 1.46, "rev-vdW-DF2": 1.39, "RPBE": 1.41, "ωB97M-V on a cluster": 1.59}, "agreement": "The slab's 3 methods with dispersion span 0.07 eV, or 5% of r²SCAN+rVV10's value.", "zero_point_term_to_add_eV": {"r²SCAN+rVV10": -0.17}}, {"quantity": "largest rise", "definition": "Each method's own largest rise from one state to a later one, between the reactants and the products, among the states that it calculated. In r²SCAN+rVV10 it's from the adsorbed complex to the saddle.", "eV": {"r²SCAN+rVV10": 1.86, "CCSD(T) on a cluster": 2.07, "HSE06-D3(BJ)": 1.8, "rev-vdW-DF2": 1.86, "RPBE": 1.96, "ωB97M-V on a cluster": 1.99}, "agreement": "The slab's 3 methods with dispersion span 0.06 eV, or 3% of r²SCAN+rVV10's value.", "zero_point_term_to_add_eV": {"r²SCAN+rVV10": 0.07}}, {"quantity": "adsorption energy", "definition": "The energy of the adsorbed complex less that of the reactants apart. It's negative where the gas binds, before it reacts. Only places near the reacting sites were searched.", "eV": {"r²SCAN+rVV10": -0.05, "CCSD(T) on a cluster": -0.05, "HSE06-D3(BJ)": -0.07, "rev-vdW-DF2": -0.05, "RPBE": 0.11, "ωB97M-V on a cluster": -0.07}, "agreement": "The slab's 3 methods with dispersion agree on the sign, and span 0.02 eV. RPBE, without dispersion, has the opposite sign to r²SCAN+rVV10.", "zero_point_term_to_add_eV": {"r²SCAN+rVV10": 0.04}}, {"quantity": "reaction energy", "definition": "The energy of the products apart less that of the reactants apart. It's negative where the step releases energy. The surface after was relaxed from this path's end, and may not be in its lowest form.", "eV": {"r²SCAN+rVV10": 0.96, "CCSD(T) on a cluster": 0.95, "HSE06-D3(BJ)": 0.85, "rev-vdW-DF2": 0.96, "RPBE": 0.16, "ωB97M-V on a cluster": 0.92}, "agreement": "The slab's 3 methods with dispersion agree on the sign, and span 0.11 eV, or 11% of r²SCAN+rVV10's value. RPBE, without dispersion, has the same sign as r²SCAN+rVV10."}, {"quantity": "reaction energy before anything leaves", "definition": "The energy of the path's end less that of the reactants apart.", "eV": {"r²SCAN+rVV10": 0.37, "CCSD(T) on a cluster": 0.38, "HSE06-D3(BJ)": 0.27, "rev-vdW-DF2": 0.43, "RPBE": 0.55, "ωB97M-V on a cluster": 0.33}, "agreement": "The slab's 3 methods with dispersion agree on the sign, and span 0.16 eV, or 43% of r²SCAN+rVV10's value. RPBE, without dispersion, has the same sign as r²SCAN+rVV10.", "zero_point_term_to_add_eV": {"r²SCAN+rVV10": 0.27}}, {"quantity": "desorption energy of what leaves", "definition": "The energy of the products apart less that of the path's end. It includes the surface's relaxation afterwards, and no barrier to it was searched for.", "eV": {"r²SCAN+rVV10": 0.58, "CCSD(T) on a cluster": 0.56, "HSE06-D3(BJ)": 0.57, "rev-vdW-DF2": 0.54, "RPBE": -0.39, "ωB97M-V on a cluster": 0.59}, "agreement": "The slab's 3 methods with dispersion agree on the sign, and span 0.04 eV, or 7% of r²SCAN+rVV10's value. RPBE, without dispersion, has the opposite sign to r²SCAN+rVV10."}], "rate_constants": {"about": "log₁₀ of rates in s⁻¹ over one saddle at one site, by harmonic transition-state theory. Each takes its method's energies, and r²SCAN+rVV10's quantum vibrations of the atoms that the zero-point terms cover, with those under 50 cm⁻¹ raised to that. The spread is that of the methods with dispersion. It isn't the whole error, since tunnelling, other paths, anharmonic motion and the other atoms' entropy are left out. None is given where a barrier is too low for the theory, or from a molecule that the method binds by under 3kT. They haven't been checked against measurements, and aren't rates of growth or etching.", "tables": [{"of": "From the gas over the saddle. It's for a free site and an ideal gas at 1 Torr, and holds while adsorbed molecules mostly desorb again. None is given where they would mostly fill the site.", "rates": [{"celsius": 100, "log10_per_second": {"r²SCAN+rVV10": -21.2, "CCSD(T) on a cluster": -24.1, "HSE06-D3(BJ)": -20.2, "rev-vdW-DF2": -21.3, "RPBE": -23.3, "ωB97M-V on a cluster": -22.7}, "spread_in_decades": 3.9}, {"celsius": 200, "log10_per_second": {"r²SCAN+rVV10": -15.9, "CCSD(T) on a cluster": -18.2, "HSE06-D3(BJ)": -15.1, "rev-vdW-DF2": -16.0, "RPBE": -17.5, "ωB97M-V on a cluster": -17.1}, "spread_in_decades": 3.1}, {"celsius": 300, "log10_per_second": {"r²SCAN+rVV10": -12.5, "CCSD(T) on a cluster": -14.3, "HSE06-D3(BJ)": -11.8, "rev-vdW-DF2": -12.5, "RPBE": -13.8, "ωB97M-V on a cluster": -13.5}, "spread_in_decades": 2.5}, {"celsius": 400, "log10_per_second": {"r²SCAN+rVV10": -10.1, "CCSD(T) on a cluster": -11.6, "HSE06-D3(BJ)": -9.5, "rev-vdW-DF2": -10.1, "RPBE": -11.2, "ωB97M-V on a cluster": -10.9}, "spread_in_decades": 2.1}]}, {"of": "Backwards from the path's end over the saddle. The molecule can desorb instead, so this doesn't rank gases by how readily they react.", "rates": [{"celsius": 100, "log10_per_second": {"r²SCAN+rVV10": -4.3, "CCSD(T) on a cluster": -7.0, "HSE06-D3(BJ)": -4.6, "rev-vdW-DF2": -3.7, "RPBE": null, "ωB97M-V on a cluster": -6.5}, "spread_in_decades": 3.3}, {"celsius": 200, "log10_per_second": {"r²SCAN+rVV10": -0.6, "CCSD(T) on a cluster": -2.8, "HSE06-D3(BJ)": -0.9, "rev-vdW-DF2": -0.1, "RPBE": null, "ωB97M-V on a cluster": -2.3}, "spread_in_decades": 2.7}, {"celsius": 300, "log10_per_second": {"r²SCAN+rVV10": 1.8, "CCSD(T) on a cluster": 0.0, "HSE06-D3(BJ)": 1.6, "rev-vdW-DF2": 2.2, "RPBE": null, "ωB97M-V on a cluster": 0.4}, "spread_in_decades": 2.2}, {"celsius": 400, "log10_per_second": {"r²SCAN+rVV10": 3.5, "CCSD(T) on a cluster": 2.0, "HSE06-D3(BJ)": 3.3, "rev-vdW-DF2": 3.8, "RPBE": null, "ωB97M-V on a cluster": 2.3}, "spread_in_decades": 1.8}]}]}, "notes": ["A separate search over sites and conformers found no product of this equation alone that lies more than 0.05 eV below this path's.", "HSE06-D3(BJ)'s exact exchange is on VASP's coarser grid (PRECFOCK = Fast). "], "states": {"about": "All of these are r²SCAN+rVV10's, unless a key names another method. An atom's number is its place in the cell, and a bonded neighbour is any atom within about 1.3 times the sum of the covalent radii, which at a saddle can be a mere contact. Energies count from the surface before the step, with any arriving gas far away. An imaginary wavenumber is from DFT's curvature along a direction that the optimiser's model gave, so its size is roughly a lower limit. Stiff vibrations are the harmonic ones above 1300 cm⁻¹, of the atoms around the reacting bonds alone. A slab's gap and edges are those of the whole thin slab at its k-points, surface states and underside included, so they aren't the material's own. Where a molecule has no bound empty level, its LUMO is a state of its box. The dipole is the whole cell's, and is positive where its positive end is on top. Bader's charges are from VASP's smooth valence density, in basins that critic2 found, and in tests lay up to 0.23 e from those of our DFT code (about 6% of Si's, and 10% of H's). ", "in_order": [{"state": "the surface before the step", "is": "a minimum", "lengths_Å": {"Si112–N117": 1.75}, "bonded_neighbours_Å": {"Si112": "H114 1.48, H113 1.48, O105 1.63, N117 1.75", "N117": "C118 1.48, C116 1.49, Si112 1.75"}, "bader_charges_e": {"Si112": 2.89, "N117": -1.51}, "gap_eV": {"r²SCAN+rVV10": 5.19, "HSE06-D3(BJ)": 6.03}, "band_edges_from_the_vacuum_eV": {"r²SCAN+rVV10": {"highest_filled": -6.24, "lowest_empty": -1.05}, "HSE06-D3(BJ)": {"highest_filled": -6.91, "lowest_empty": -0.88}}, "dipole_e_Å": 0.4}, {"state": "the arriving gas", "is": "a molecule of H₂", "lengths_Å": {"H130–H131": 0.74}, "stiff_vibrations_per_cm": [4388], "bonded_neighbours_Å": {"H130": "H131 0.74", "H131": "H130 0.74"}, "bader_charges_e": {"H130": 0.0, "H131": 0.0}, "homo_lumo_gap_eV": {"r²SCAN+rVV10": 10.86, "HSE06-D3(BJ)": 11.46}}, {"state": "the adsorbed complex", "is": "a minimum off the path, the lowest that was found with the gas whole, which may lie at another site", "energy_eV": -0.05, "lengths_Å": {"H130–H131": 0.75, "H130–O86": 2.81, "H131–Si81": 3.39}, "bonded_neighbours_Å": {"Si81": "O105 1.60, O85 1.62, O78 1.62, O57 1.62", "O86": "Si82 1.62, Si62 1.62", "H130": "H131 0.75", "H131": "H130 0.75"}, "bader_charges_e": {"Si81": 3.25, "O86": -1.62, "H130": 0.01, "H131": -0.01, "sum over the atoms from the gas": 0.0}, "gap_eV": {"r²SCAN+rVV10": 5.17, "HSE06-D3(BJ)": 6.01}, "dipole_e_Å": 0.38}, {"state": "the path's start", "is": "a minimum", "energy_eV": 0.08, "lengths_Å": {"H131–N117": 2.85, "Si112–H130": 3.78, "H130–H131": 0.75, "Si112–N117": 1.69}}, {"state": "the saddle", "is": "a saddle", "energy_eV": 1.81, "lengths_Å": {"H131–N117": 1.25, "Si112–H130": 1.83, "H130–H131": 1.11, "Si112–N117": 1.84}, "angles_deg": {"H130–H131–N117": 139, "Si112–N117–H131": 71, "H131–H130–Si112": 74, "N117–Si112–H130": 74}, "imaginary_wavenumber_per_cm": 1308, "bonded_neighbours_Å": {"Si112": "H114 1.47, H113 1.48, H130 1.83, H131 1.85, O105 1.70, N117 1.84", "N117": "H131 1.25, C116 1.48, C118 1.48, Si112 1.84", "H130": "Si112 1.83", "H131": "N117 1.25, Si112 1.85"}, "bader_charges_e": {"Si112": 2.85, "N117": -1.44, "H130": -0.53, "H131": 0.35}, "gap_eV": {"r²SCAN+rVV10": 4.17, "HSE06-D3(BJ)": 4.88}, "dipole_e_Å": -0.01}, {"state": "the path's end", "is": "a minimum", "energy_eV": 0.37, "lengths_Å": {"H131–N117": 1.02, "Si112–H130": 1.49, "H130–H131": 2.76, "Si112–N117": 2.29}, "bonded_neighbours_Å": {"Si112": "H114 1.48, H130 1.49, H113 1.53, O105 1.64, N117 2.29", "N117": "H131 1.02, C118 1.48, C116 1.48, Si112 2.29", "H130": "Si112 1.49", "H131": "N117 1.02"}, "bader_charges_e": {"Si112": 2.8, "N117": -1.18, "H130": -0.65, "H131": 0.4}, "gap_eV": {"r²SCAN+rVV10": 5.06, "HSE06-D3(BJ)": 5.83}, "dipole_e_Å": 0.33}, {"state": "the surface after the step", "is": "a minimum", "lengths_Å": {"Si112–H130": 1.48}, "stiff_vibrations_per_cm": [2188, 2227, 2253], "bonded_neighbours_Å": {"Si112": "H114 1.48, H130 1.48, H113 1.49, O105 1.62", "H130": "Si112 1.48"}, "bader_charges_e": {"Si112": 2.78, "H130": -0.65}, "gap_eV": {"r²SCAN+rVV10": 6.6, "HSE06-D3(BJ)": 7.51}, "band_edges_from_the_vacuum_eV": {"r²SCAN+rVV10": {"highest_filled": -8.04, "lowest_empty": -1.44}, "HSE06-D3(BJ)": {"highest_filled": -8.8, "lowest_empty": -1.29}}, "dipole_e_Å": 0.06}, {"state": "the leaving gas", "is": "a molecule of C₄H₁₁N", "lengths_Å": {"H131–N117": 1.02}, "bonded_neighbours_Å": {"N117": "H131 1.02, C118 1.46, C116 1.46", "H131": "N117 1.02"}, "bader_charges_e": {"N117": -1.13, "H131": 0.38}, "homo_lumo_gap_eV": {"r²SCAN+rVV10": 5.13, "HSE06-D3(BJ)": 5.58}}]}, "structures": {"about": "Positions in Å of the reacting groups and the atoms that hold them, with the vacuum along +z. The slab is periodic in its plane, so two bonded atoms may be printed a cell apart. The minima and saddles are r²SCAN+rVV10's.", "the path's start": "O105 4.86 11.66 14.26; Si112 5.73 11.33 15.64; H113 4.76 11.49 16.74; H114 6.22 9.95 15.48; C115 6.99 14.83 15.85; C116 7.02 13.56 16.70; N117 7.07 12.33 15.93; C118 8.36 12.03 15.29; C119 9.32 11.28 16.20; H120 6.09 14.86 15.22; H121 7.86 14.89 15.20; H122 6.99 15.72 16.49; H123 7.89 13.59 17.38; H124 6.13 13.53 17.35; H125 8.18 11.45 14.38; H126 8.81 12.97 14.96; H127 9.52 11.84 17.12; H128 8.91 10.31 16.48; H129 10.28 11.12 15.70; H130 7.03 10.76 19.14; H131 7.17 11.02 18.46", "the saddle": "O105 4.88 11.64 14.24; Si112 5.30 11.26 15.84; H113 3.97 11.54 16.44; H114 5.86 9.91 15.64; C115 5.64 14.67 15.78; C116 6.35 13.73 16.74; N117 6.69 12.41 16.17; C118 7.88 12.38 15.30; C119 9.12 11.92 16.05; H120 4.69 14.26 15.45; H121 6.25 14.88 14.90; H122 5.44 15.63 16.28; H123 7.29 14.19 17.10; H124 5.73 13.55 17.62; H125 7.69 11.72 14.45; H126 8.04 13.38 14.88; H127 9.33 12.57 16.90; H128 8.98 10.90 16.43; H129 9.98 11.92 15.39; H130 5.81 10.97 17.58; H131 6.57 11.64 17.13", "the path's end": "O105 4.96 11.67 14.25; Si112 4.50 11.18 15.75; H113 3.11 10.63 15.39; H114 5.09 9.92 16.26; C115 6.59 14.35 15.86; C116 6.64 13.30 16.95; N117 6.56 11.92 16.44; C118 7.64 11.53 15.51; C119 9.05 11.68 16.06; H120 5.69 14.25 15.25; H121 7.46 14.30 15.20; H122 6.58 15.35 16.32; H123 7.55 13.43 17.55; H124 5.79 13.42 17.63; H125 7.45 10.48 15.24; H126 7.52 12.11 14.59; H127 9.32 12.72 16.22; H128 9.17 11.14 17.00; H129 9.77 11.26 15.34; H130 4.08 12.21 16.73; H131 6.63 11.30 17.25"}, "notes_on_the_results": {"doubts": ["Another proposed path, which might be lower, came to nothing in DFT. It reacted in another way first."]}, "run_times": ["search for the lowest product with the learned potential PET-MAD and D3(BJ), 2 runs (131 to 145 atoms): 506 to 1,107 s each on 16 vCPUs (AMD EPYC).", "first guesses at the step's saddles with the learned potential PET-MAD and D3(BJ), 2 runs (131 to 145 atoms): 466 to 713 s each on 16 vCPUs (AMD EPYC).", "relaxations with a learned potential, and not DFT, 3 runs (115 to 131 atoms): 26 to 60 s each on one shared H100.", "checks of the proposed structures with the learned potential PET-MAD and D3(BJ), 3 runs (131 to 145 atoms): 80 to 236 s each on 8 vCPUs (AMD EPYC, Intel Xeon).", "search for the step's paths with the learned potential PET-MAD and D3(BJ) (131 atoms): 4,112 s on 16 vCPUs (AMD EPYC).", "searches for saddles and their ends with a learned potential, and not DFT, 3 runs (131 atoms): 12 to 122 s each on one shared H100.", "single points of a molecule or a capped cluster in HSE06-D3(BJ), ωB97M-V, r²SCAN+rVV10, in a triple-zeta basis, in PySCF, 7 runs (2 to 22 atoms): 5 to 135 s each on 8 vCPUs (AMD EPYC, Intel Xeon).", "CCSD(T) of a molecule or a capped cluster in a triple-zeta basis, with MP2 in a quadruple-zeta one, in PySCF, 4 runs (20 to 22 atoms): 145 to 417 s each on 16 vCPUs (AMD EPYC, Intel Xeon).", "CCSD(T) of a molecule or a capped cluster in a triple-zeta basis, with MP2 in a quadruple-zeta one, in PySCF, 3 runs (2 to 16 atoms): 5 to 67 s each on 8 vCPUs (AMD EPYC, Intel Xeon)."]}